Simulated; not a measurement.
{"formula": "Li2CeF6", "space_group": "P-31m", "property": "orbital make-up of the electronic states", "method": {"name": "r²SCAN, with Löwdin's projections of the states", "program": "our DFT code", "known_error": "In our tests on 61 crystals, our DFT code and VASP agreed within 0.05 eV on a centre and 1 point on a share nine times in ten, but another choice of orbitals often changes a share by 10 to 60% of itself, and typically moves a centre by 0.1 eV, or by 0.3 for an early metal's d and 0.7 for a metal's p."}, "notes": ["Our DFT code projects the states on free atoms' orbitals, made orthogonal by Löwdin's method, and our own script averages over energy, so counts and shares are approximate.", "A shell's centre is the mean energy of the middle 80% of its filled states, over all its element's atoms, and its marks are the means around their 10% and 90% points. Its count includes its share of the bonds, so a formally empty shell has one too.", "What a shell has below the lowest energy that is counted, as in the 2s bands of N, O and F, is left out, so its count can be short.", "Energies are from the valence-band top, and states are counted down to −12 eV. A shell may have gaps between its marks, so its centre is a mean and needn't be a level. Weight in a distant band can pull a mark far out, and the centre too.", "The shares of the highest filled and the lowest empty state are means over any states that are degenerate with them. Those within 0.3 eV can differ, since a flatter band nearby can outweigh that state.", "The rest of the states lies in shells that aren't named, such as most elements' outer s, or in no orbital, as between the atoms. Most metals' empty p shells aren't projected on, so their neighbours' counts and shares take in part of that weight.", "The d shell of Ce is wide enough to take in part of the neighbours' states, so its weight in the filled states can be too high.", "These states are calculated without spin–orbit coupling, which would split Ce 4f.", "The remaining notes are on the crystal's structure and ground state.", "The gap of a halide in r²SCAN is typically 25 to 35% too narrow, by our tests."], "structure": {"cell": {"a": 5.039, "c": 4.873}, "sites": [["Li", "2c", "1/3", "2/3", 0], ["Ce", "1b", 0, 0, 0.5], ["F", "6k", 0.3463, 0, 0.2326]], "relaxed_in": "r²SCAN", "starting_structure": "a calculated one, made by putting other elements into a structure from the Materials Project or the Crystallography Open Database and relaxing it with the learned potential PET-OMat"}, "values": {"filled_shells": {"Ce 5d": {"electrons_per_atom": 1.1, "centre_eV": -2.05, "lower_mark_eV": -2.7, "upper_mark_eV": -1.0}, "Ce 4f": {"electrons_per_atom": 0.8, "centre_eV": -0.91, "lower_mark_eV": -1.9, "upper_mark_eV": -0.4}, "F 2p": {"electrons_per_atom": 5.5, "centre_eV": -1.13, "lower_mark_eV": -2.4, "upper_mark_eV": -0.3}}, "shares_within_0.3_eV_of_the_valence_band_top_percent": {"F 2p": 95, "Ce 4f": 1, "the rest": 3}, "shares_within_0.3_eV_of_the_conduction_band_bottom_percent": {"Ce 4f": 97, "F 2p": 3}, "shares_of_the_highest_filled_state_percent": {"F 2p": 97, "the rest": 3}, "shares_of_the_lowest_empty_state_percent": {"Ce 4f": 100}}, "ground_state": {"method": "r²SCAN", "program": "our DFT code", "energy_above_hull_meV_per_atom": 3, "magnetic_order": "none"}, "run_times": {"this_property": ["Our DFT code, r²SCAN single point with density of states (9 atoms, 180 k-points, 2,028-point k-mesh for the density of states): 9 s on 16 vCPUs (Intel Xeon)."]}}